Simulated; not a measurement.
{"formula": "KRuP", "space_group": "P4/nmm", "property": "orbital make-up of the electronic states", "method": {"name": "r²SCAN+rVV10, with Löwdin's projections of the states", "program": "our DFT code", "known_error": "In our tests on 61 crystals, our DFT code and VASP agreed within 0.05 eV on a centre and 1 point on a share nine times in ten, but another choice of orbitals often changes a share by 10 to 60% of itself, and typically moves a centre by 0.1 eV, or by 0.3 for an early metal's d and 0.7 for a metal's p."}, "notes": ["Our DFT code projects the states on free atoms' orbitals, made orthogonal by Löwdin's method, and our own script averages over energy, so counts and shares are approximate.", "A shell's centre is the mean energy of the middle 80% of its filled states, over all its element's atoms, and its marks are the means around their 10% and 90% points. Its count includes its share of the bonds, so a formally empty shell has one too.", "Energies are from the Fermi level, and states are counted down to −12 eV, or −17 for K 3p and P 3p. A shell may have gaps between its marks, so its centre is a mean and needn't be a level. Weight in a distant band can pull a mark far out, and the centre too.", "Densities of states are of both spins, and are converged to about 5%, except beside narrow peaks and in dips. Those at the Fermi level are averaged over about 0.1 eV, so beside a steep edge they take in its tail.", "The empty d shell of K isn't projected on, though those of Ca, Sr and Ba are. So the other atoms' figures take in part of that weight, and can read up to about a fifth higher than they would beside one of those three.", "The rest of the states lies in shells that aren't named, such as most elements' outer s, or in no orbital, as between the atoms. Most metals' empty p shells aren't projected on, so their neighbours' counts and shares take in part of that weight."], "values": {"filled_shells": {"K 3p": {"electrons_per_atom": 6.0, "centre_eV": -15.35, "lower_mark_eV": -15.4, "upper_mark_eV": -15.3}, "Ru 4d": {"electrons_per_atom": 7.5, "centre_eV": -2.78, "lower_mark_eV": -5.9, "upper_mark_eV": -0.8}, "P 3p": {"electrons_per_atom": 3.6, "centre_eV": -4.13, "lower_mark_eV": -5.7, "upper_mark_eV": -1.5}}, "states_at_the_fermi_level_per_eV_per_atom": 0.34, "mean_states_per_eV_per_atom_in_ranges_from_the_fermi_level": {"−1.5 to 0 eV": 0.72, "−0.3 to 0 eV": 0.28, "0 to 0.3 eV": 0.45, "0 to 1.5 eV": 0.34}, "shares_at_the_fermi_level_percent": {"Ru 4d": 47, "P 3p": 24, "the rest": 29}, "states_at_the_fermi_level_per_eV_per_atom_of_its_element": {"Ru 4d": 0.48, "P 3p": 0.25}}, "structure": {"origin_choice": 2, "cell": {"a": 4.017, "c": 10.07}, "sites": [["K", "2c", 0.25, 0.25, 0.2844], ["Ru", "2a", 0.75, 0.25, 0], ["P", "2c", 0.25, 0.25, 0.8865]], "relaxed_in": "r²SCAN+rVV10", "starting_structure": "a calculated one, made by putting other elements into a structure from the Materials Project or the Crystallography Open Database and relaxing it with the learned potential PET-OMat"}, "ground_state": {"method": "r²SCAN+rVV10", "program": "our DFT code", "energy_above_hull_meV_per_atom": 0, "magnetic_order": "none"}, "notes_on_the_results": {"notes": ["Within 1.5 eV of the Fermi level the density of states, per eV and atom and averaged over about 0.1 eV, is highest (1.19) at −0.90 eV. It stays above half of that from −1.83 to −0.53 eV, which reaches beyond those 1.5 eV. Within 1.5 eV of the Fermi level it is lowest (0.20) at +1.20 eV."]}, "run_times": {"this_property": ["Our DFT code, r²SCAN+rVV10 single point with density of states (6 atoms, 324 k-points, 1,792-point k-mesh for the density of states): 13 s on 16 vCPUs (Intel Xeon)."]}}